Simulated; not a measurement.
{"material": "amorphous Al₃₆Si₃₄Y₃₀ oxynitride with 11% N", "nominal_atomic_percent": {"Al": 13.94, "N": 6.74, "O": 54.54, "Si": 13.16, "Y": 11.61}, "how_its_cells_were_made": "The learned potential PET-MAD-S 1.6 cooled 6 melts of about 99 atoms (starting temperature 3800 to 4400 K) at 83 to 97 K/ps, with its pressure corrected to DFT's, to 45% of their starting temperature, and then to 300 K in a few ps. VASP, in r²SCAN+rVV10 without spin, then relaxed each glass's atoms and volume at 0 K. Springs kept the hot anions from pairing. So fast a quench leaves more disorder than a real glass has, and the composition may really crystallise or unmix.", "cell": "Number 2 of 6. One cell's values scatter about the glass's.", "atoms_in_the_cell": {"Al": 14, "N": 6, "O": 56, "Si": 13, "Y": 12}, "structure": {"method": "A learned potential's quench, last relaxed in r²SCAN+rVV10 by our DFT code.", "cubic_cell_side_angstrom": 10.894, "positions_angstrom": {"Al": [[3.23, 0.11, 1.49], [4.82, 0.33, 3.87], [2.83, 4.06, 7.48], [0.77, 5.62, 8.22], [1.47, 0.75, 3.27], [7.31, 1.98, 3.53], [9.1, 4.21, 10.04], [6.49, 1.05, 6.4], [5.87, 10.05, 8.35], [0.94, 5.8, 2.61], [0.13, 8.27, 8.1], [10.38, 0.87, 4.99], [10.5, 10.71, 9.86], [9.66, 0.34, 1.76]], "N": [[9.27, 0.4, 8.41], [7.17, 2.64, 6.92], [2.45, 8.34, 4.84], [0.57, 7.64, 2.71], [6.39, 0.8, 4.59], [2.19, 9.94, 2.47]], "O": [[8.47, 2.95, 4.42], [7.97, 0.82, 2.36], [7.52, 5.52, 2.86], [8.94, 4.77, 6.17], [10.51, 0.93, 3.19], [8.94, 4.54, 0.81], [5.34, 0.8, 7.77], [9.15, 7.06, 1.63], [6.91, 9.17, 1.65], [1.04, 4.16, 7.06], [3.7, 4.47, 0.49], [2.2, 4.9, 9.23], [0.19, 0.47, 0.59], [8.94, 7.94, 4.22], [9.07, 10.71, 5.53], [3.03, 7.24, 2.47], [1.37, 7.25, 8.96], [1.01, 0.87, 9.33], [9.38, 2.5, 9.85], [4.97, 5.48, 3.26], [2.99, 0.45, 10.66], [7.7, 7.04, 8.55], [6.72, 9.76, 9.82], [3.43, 10.11, 6.16], [6.89, 1.64, 9.92], [0.94, 10.65, 4.92], [1.31, 5.5, 0.85], [4.77, 7.6, 6.09], [1.22, 9.43, 7.29], [9.43, 8.86, 7.35], [10.29, 2.16, 6.12], [3.67, 2.82, 8.42], [10.59, 8.95, 9.84], [3.5, 7.49, 10.65], [3.4, 3.53, 5.72], [6.57, 6.63, 10.84], [1.64, 5.18, 4.06], [2.12, 1.52, 1.75], [5.05, 9.44, 4.18], [3.01, 5.76, 7.01], [10.71, 6.74, 7.14], [10.38, 4.76, 9.08], [4.83, 0.39, 2.09], [4.31, 9.34, 8.49], [6.56, 4.6, 5.13], [9.49, 9.52, 2.24], [5.33, 5.59, 8.68], [10.19, 5.13, 3.02], [2.06, 1.52, 6.71], [3.34, 1.12, 4.31], [1.3, 2.35, 4.33], [1.44, 2.97, 10.7], [7.48, 4.52, 9.41], [7.14, 10.19, 7.02], [6.28, 3.19, 2.81], [8.8, 0.15, 0.01]], "Si": [[2.22, 4.42, 10.79], [1.84, 9.65, 5.83], [2.59, 2.18, 5.33], [8.91, 5.46, 2.07], [8.8, 10.31, 7.1], [7.8, 3.66, 5.77], [6.31, 4.64, 3.5], [4.1, 8.81, 5.33], [2.08, 8.4, 3.14], [9.83, 8.05, 2.84], [1.56, 1.36, 0.12], [8.41, 1.22, 9.64], [6.75, 5.98, 9.34]], "Y": [[10.82, 4.03, 5.01], [1.5, 7.76, 0.21], [3.73, 7.2, 8.45], [6.47, 0.17, 0.71], [8.0, 8.34, 10.83], [7.49, 9.72, 3.69], [3.48, 5.8, 4.92], [5.79, 3.13, 8.61], [3.16, 0.49, 8.28], [0.03, 2.5, 8.1], [8.71, 6.91, 6.5], [4.62, 6.3, 1.16]]}}, "density": {"method": "The volume that VASP's r²SCAN+rVV10 gave after the learned potential's quench.", "known_error": "It was 4% from the measured density (root mean square) in 45 oxide glasses and dense films.", "g_per_cm3": 3.58}, "thermal_conductivity": {"method": "Calculated by the harmonic theory of Allen and Feldman, in r²SCAN+rVV10 without spin, by our plane-wave PAW DFT code. That relaxed the cell's atoms again at its volume, to 0.003 eV/Å, and found its force constants by perturbation theory, at 500 eV and Γ. They were interpolated to 4×4×4 wavevectors, with the long-ranged forces of the Born charges. A mode's diffusivity sums its couplings to the others by the heat flux, and we gave that sum's delta function a Gaussian's standard deviation of 1.4 meV, which is four spacings of the lower half of the modes. The modes have Bose–Einstein statistics, and the structure is frozen at every temperature. Anharmonicity, the long free paths of sound waves, any electrons' heat and a film's interfaces are left out.", "known_error": "It usually reads low, and it failed its check on films. For about 55 bulk oxide glasses at room temperature, it gave a median 0.8 of the measured value, and 0.65 to 1.1 for eight in ten. About a quarter of those were measured as diffusivities, which we multiplied by our own heat capacities. For 19 oxide and nitride films the median was 0.8 too, but that range was 0.5 to 1.6, and it predicted the changes between one laboratory's films no better than assuming none. In–Zn and In–Ga–Zn oxides read 0.45 to 0.75, and no oxide of Hf or Zr could be checked. Other temperatures are nearly unchecked, and the cold values can be much lower still, as Si₃N₄'s was at 100 K.", "at_300_k_w_per_m_k": 0.87, "along_x_y_and_z_at_300_k_w_per_m_k": [0.817, 0.888, 0.905], "by_temperature_w_per_m_k": {"100 K": 0.42, "150 K": 0.593, "200 K": 0.716, "250 K": 0.805, "300 K": 0.87, "400 K": 0.955, "500 K": 1.0, "600 K": 1.04}}, "dielectric_response": {"method": "Perturbation theory in r²SCAN+rVV10 by our DFT code, on a shifted 2×2×2 mesh, with the ions' part from the harmonic modes at Γ. One soft mode can dominate that part in a cell.", "known_error": "These weren't themselves checked against measurements. In 356 oxide cells both constants were a median 2% above those of a method in VASP, whose static constant erred by about 25% against measured oxides. That one was 1.6 to 1.8 times too high for five of nine films with much La or Zr, and only 0.4 to 0.6 of the four highest measured constants, those of Nb₂O₅, SrTa₂O₆, LaLuO₃ and a bismuth borate.", "electronic_dielectric_constant": 3.06, "static_dielectric_constant": 9.58, "mean_born_charges_e": {"Al": 2.73, "N": -2.2, "O": -1.95, "Si": 3.13, "Y": 3.61}}, "run_times": ["r²SCAN+rVV10 relaxation, perturbation theory with a field and Allen–Feldman sums in our DFT code (101 atoms): 467 s on 16 vCPUs (AMD EPYC)."]}